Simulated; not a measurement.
{"formula": "Ca8Ga2Ge", "space_group": "C2/m", "property": "electric field gradients and quadrupole couplings", "method": {"name": "r²SCAN", "program": "dft", "known_error": "These runs use the DFT code's usual PAW data, as the ground state did."}, "notes": ["The gradients are for atoms at rest. Vzz is the tensor's principal value of largest size. A coupling is the size of eQVzz/h, for the isotope's tabulated quadrupole moment Q (Stone, IAEA, INDC(NDS)-0833, 2021). A site's number counts its element's sites in the structure's order.", "The gradients are those of the magnetic state, whose order, uneven filling of the orbitals or slight distortion can give a site a gradient or an asymmetry that the structure's symmetry forbids. Where it makes a site's atoms differ, the largest is given. An NQR line leaves out the hyperfine field of that order, which would split it."], "caution": "Some of these results are doubtful; see the notes after them.", "values": {"sites": {"Ca1": {"Vzz_1e21_V_per_m2": 2.06, "asymmetry": 0.82, "isotope": "43Ca", "quadrupole_coupling_size_MHz": 2.03, "highest_NQR_line_MHz": 0.404}, "Ca2": {"Vzz_1e21_V_per_m2": -0.45, "asymmetry": 0.64, "isotope": "43Ca", "quadrupole_coupling_size_MHz": 0.442, "highest_NQR_line_MHz": 0.091}, "Ca3": {"Vzz_1e21_V_per_m2": 1.44, "asymmetry": 0.53, "isotope": "43Ca", "quadrupole_coupling_size_MHz": 1.42, "highest_NQR_line_MHz": 0.295}, "Ca4": {"Vzz_1e21_V_per_m2": 1.98, "asymmetry": 0.38, "isotope": "43Ca", "quadrupole_coupling_size_MHz": 1.95, "highest_NQR_line_MHz": 0.412}, "Ga": {"Vzz_1e21_V_per_m2": -4.81, "asymmetry": 0.83, "Vzz_axis": "along b", "isotope": "69Ga", "quadrupole_coupling_size_MHz": 19.9, "highest_NQR_line_MHz": 11.0}, "Ge": {"Vzz_1e21_V_per_m2": 4.17, "asymmetry": 0.48, "isotope": "73Ge", "quadrupole_coupling_size_MHz": 19.8, "highest_NQR_line_MHz": 3.24}}}, "structure": {"cell": {"a": 18.66, "b": 5.22, "c": 7.277, "beta": 108.97}, "sites": [["Ca", "4i", 0.0951, 0, 0.4385], ["Ca", "4i", 0.1651, 0, 0.9605], ["Ca", "4i", 0.2915, 0, 0.6871], ["Ca", "4i", 0.4709, 0, 0.207], ["Ga", "4i", 0.3198, 0, 0.2996], ["Ge", "2a", 0, 0, 0]], "relaxed_in": "r²SCAN", "starting_structure": "a calculated one from the Alexandria database"}, "ground_state": {"method": "r²SCAN", "program": "dft", "energy_above_hull_meV_per_atom": 40, "magnetic_order": "ferromagnetic", "kind_of_order_is_decided_in_this_method": false}, "notes_on_the_results": {"notes": ["By Löwdin's projections in the DFT code, Ga's p orbital along the axis of Vzz holds 1.10 electrons, and the two across it 1.00 each on average. These counts move charge from anions to cations, so they compare only between sites with like neighbours, and to about 0.03 electron. In our tests an imbalance of under 0.2 electron followed the gradient poorly.", "At Ca1, Ca2, Ca3, Ca4 and Ge, a coarser mesh of k-points may change the gradient by up to a quarter, or by 0.04 × 10²¹ V/m² where it is small.", "Where the asymmetry is near 1, Vzz's sign and axis say little.", "The remaining notes are on the crystal's structure and ground state.", "The magnetic order is undecided, since a rougher run with opposed spins, which are slight within the atomic spheres, ended near or below parallel spins and wasn't followed up. DFT often gives a metal weak moments that the real one lacks, so this one's may not be real."]}, "run_times": {"this_property": ["r²SCAN single point with electric field gradients (11 atoms, 576 k-points, spin-polarised): 1.9 min on 16 vCPUs (Intel Xeon).", "r²SCAN single point with electric field gradients on a coarser k-mesh as a check (11 atoms, 315 k-points, spin-polarised): 59 s on 16 vCPUs (Intel Xeon).", "r²SCAN single point, 2 runs (11 atoms, 315 k-points, spin-polarised): 66 s to 4.5 min each on 16 vCPUs (AMD EPYC).", "Together these used 2.3 vCPU-hours."]}}